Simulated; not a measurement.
{"series": "Wet etching by HF, with no further water molecules: M(OH)₂(H₂O)–AsH₂", "what_changes": "the element M", "about": "These values are gathered from the members' own records, and the series may have further members that aren't given here. A pair of members is compared in the methods that have both. The methods disagree on it if two put it in opposite orders, each by more than any stated margin, and it's otherwise too close to tell if one is within that margin. Signs are counted likewise. A percentage is null where the mean size is within the margin. Agreement between methods doesn't show that they're right.", "quantities": [{"quantity": "the free-energy barrier at 25 °C, in kJ/mol, as the largest rise from the separate reactants, their complex or an intermediate", "methods_and_checks": ["Each cluster is a free molecule, whose name gives the bond that breaks after a dash, or as atoms 1 and 2 of its SMILES, and one step's rate isn't a film's etch rate. The functionals' values are def2-TZVPD single points by PySCF 2.15.1, in SMD water unless another continuum is named, on B3LYP-D4's structures, which a learned potential proposed, and with B3LYP-D4's vibrations. Any CCSD(T) is Psi4 1.11's DLPNO, with MP2's correction to the basis limit and ωB97M-V's solvation. The separate reactants are the cluster alone, and the etchant with its waters, each at 1 mol/L but for water, which is pure. Every method's barrier is along the path whose top is the lowest found by ωB97M-V, though it may start from a minimum beside that path, and every method's highest free energy is on that same path, which needn't be the lowest by the other methods. These calculations missed their check against measurements. ωB97M-V's barriers are 13 kJ/mol (17%) off on average for molecules in water, and order 49 of 53 clearly different pairs rightly, but its differences are about as far off as the measured ones are large. Against films' etch rates it's 27 kJ/mol (30%) off for Si, Ge and their compounds, and 44 (54%) too low for metals' oxides. It orders only 24 of 35 clear pairs of films rightly, and wrongly makes nitride faster than silica in dilute HF, and Ge slower than Si in H₂O₂.", "A metal starts with at most four neighbours here, fewer than it has in many solids, and so may react far more easily than its film. Its levels include its uptake of water, which is taken to be fast, so they aren't like for like with a nonmetal's. It can take up only the case's own few waters, which it shares with any second metal, so it may still have too few."], "members": [{"member": "Ga(OH)₂(H₂O)–AsH₂", "note": "Binding first. Its record lists a doubt.", "ωB97M-V": 88.3, "PBE0-D3(BJ)": 77.5, "r²SCAN-D4": 74.0, "LC-ωPBE-D3(BJ)": 72.3, "CCSD(T)": 94.9, "ωB97M-V in C-PCM": 100.6}, {"member": "In(OH)₂(H₂O)–AsH₂", "note": "Binding first.", "ωB97M-V": 118.8, "PBE0-D3(BJ)": 102.9, "r²SCAN-D4": 107.6, "LC-ωPBE-D3(BJ)": 98.3, "CCSD(T)": 124.3, "ωB97M-V in C-PCM": 147.3}], "agreement": {"margin": 4.0, "all methods": {"on_each_member's_sign": {"agree": 2, "disagree": 0}, "on_each_pair's_order": {"agree": 1, "disagree": 0}}, "PBE0-D3(BJ) against ωB97M-V": {"on_each_member's_sign": {"agree": 2, "disagree": 0}, "on_each_pair's_order": {"agree": 1, "disagree": 0}, "mean_difference": -13.3, "mean_absolute_difference_as_percent_of_the_mean_size": 12.9, "mean_absolute_difference_in_changes_between_members_as_percent_of_their_mean_size": 16.7}, "r²SCAN-D4 against ωB97M-V": {"on_each_member's_sign": {"agree": 2, "disagree": 0}, "on_each_pair's_order": {"agree": 1, "disagree": 0}, "mean_difference": -12.8, "mean_absolute_difference_as_percent_of_the_mean_size": 12.3, "mean_absolute_difference_in_changes_between_members_as_percent_of_their_mean_size": 10.2}, "LC-ωPBE-D3(BJ) against ωB97M-V": {"on_each_member's_sign": {"agree": 2, "disagree": 0}, "on_each_pair's_order": {"agree": 1, "disagree": 0}, "mean_difference": -18.2, "mean_absolute_difference_as_percent_of_the_mean_size": 17.6, "mean_absolute_difference_in_changes_between_members_as_percent_of_their_mean_size": 14.8}, "CCSD(T) against ωB97M-V": {"on_each_member's_sign": {"agree": 2, "disagree": 0}, "on_each_pair's_order": {"agree": 1, "disagree": 0}, "mean_difference": 6.05, "mean_absolute_difference_as_percent_of_the_mean_size": 5.8, "mean_absolute_difference_in_changes_between_members_as_percent_of_their_mean_size": 3.6}, "ωB97M-V in C-PCM against ωB97M-V": {"on_each_member's_sign": {"agree": 2, "disagree": 0}, "on_each_pair's_order": {"agree": 1, "disagree": 0}, "mean_difference": 20.4, "mean_absolute_difference_as_percent_of_the_mean_size": 19.7, "mean_absolute_difference_in_changes_between_members_as_percent_of_their_mean_size": 53.1}}}, {"quantity": "the path's highest free energy above the separate reactants at 25 °C, in kJ/mol", "methods_and_checks": ["Each cluster is a free molecule, whose name gives the bond that breaks after a dash, or as atoms 1 and 2 of its SMILES, and one step's rate isn't a film's etch rate. The functionals' values are def2-TZVPD single points by PySCF 2.15.1, in SMD water unless another continuum is named, on B3LYP-D4's structures, which a learned potential proposed, and with B3LYP-D4's vibrations. Any CCSD(T) is Psi4 1.11's DLPNO, with MP2's correction to the basis limit and ωB97M-V's solvation. The separate reactants are the cluster alone, and the etchant with its waters, each at 1 mol/L but for water, which is pure. Every method's barrier is along the path whose top is the lowest found by ωB97M-V, though it may start from a minimum beside that path, and every method's highest free energy is on that same path, which needn't be the lowest by the other methods. These calculations missed their check against measurements. ωB97M-V's barriers are 13 kJ/mol (17%) off on average for molecules in water, and order 49 of 53 clearly different pairs rightly, but its differences are about as far off as the measured ones are large. Against films' etch rates it's 27 kJ/mol (30%) off for Si, Ge and their compounds, and 44 (54%) too low for metals' oxides. It orders only 24 of 35 clear pairs of films rightly, and wrongly makes nitride faster than silica in dilute HF, and Ge slower than Si in H₂O₂.", "A metal starts with at most four neighbours here, fewer than it has in many solids, and so may react far more easily than its film. Its levels include its uptake of water, which is taken to be fast, so they aren't like for like with a nonmetal's. It can take up only the case's own few waters, which it shares with any second metal, so it may still have too few."], "members": [{"member": "Ga(OH)₂(H₂O)–AsH₂", "ωB97M-V": 50.5, "PBE0-D3(BJ)": 36.4, "r²SCAN-D4": 28.6, "LC-ωPBE-D3(BJ)": 36.1, "CCSD(T)": 64.5, "ωB97M-V in C-PCM": 58.4}, {"member": "In(OH)₂(H₂O)–AsH₂", "ωB97M-V": 67.5, "PBE0-D3(BJ)": 56.4, "r²SCAN-D4": 52.4, "LC-ωPBE-D3(BJ)": 48.0, "CCSD(T)": 79.9, "ωB97M-V in C-PCM": 89.5}], "agreement": {"margin": 4.0, "all methods": {"on_each_member's_sign": {"agree": 2, "disagree": 0}, "on_each_pair's_order": {"agree": 1, "disagree": 0}}, "PBE0-D3(BJ) against ωB97M-V": {"on_each_member's_sign": {"agree": 2, "disagree": 0}, "on_each_pair's_order": {"agree": 1, "disagree": 0}, "mean_difference": -12.6, "mean_absolute_difference_as_percent_of_the_mean_size": 21.4, "mean_absolute_difference_in_changes_between_members_as_percent_of_their_mean_size": 17.6}, "r²SCAN-D4 against ωB97M-V": {"on_each_member's_sign": {"agree": 2, "disagree": 0}, "on_each_pair's_order": {"agree": 1, "disagree": 0}, "mean_difference": -18.5, "mean_absolute_difference_as_percent_of_the_mean_size": 31.4, "mean_absolute_difference_in_changes_between_members_as_percent_of_their_mean_size": 40.0}, "LC-ωPBE-D3(BJ) against ωB97M-V": {"on_each_member's_sign": {"agree": 2, "disagree": 0}, "on_each_pair's_order": {"agree": 1, "disagree": 0}, "mean_difference": -16.9, "mean_absolute_difference_as_percent_of_the_mean_size": 28.7, "mean_absolute_difference_in_changes_between_members_as_percent_of_their_mean_size": 30.0}, "CCSD(T) against ωB97M-V": {"on_each_member's_sign": {"agree": 2, "disagree": 0}, "on_each_pair's_order": {"agree": 1, "disagree": 0}, "mean_difference": 13.2, "mean_absolute_difference_as_percent_of_the_mean_size": 22.4, "mean_absolute_difference_in_changes_between_members_as_percent_of_their_mean_size": 9.4}, "ωB97M-V in C-PCM against ωB97M-V": {"on_each_member's_sign": {"agree": 2, "disagree": 0}, "on_each_pair's_order": {"agree": 1, "disagree": 0}, "mean_difference": 14.9, "mean_absolute_difference_as_percent_of_the_mean_size": 25.3, "mean_absolute_difference_in_changes_between_members_as_percent_of_their_mean_size": 82.9}}}, {"quantity": "the free energy of the whole reaction with the neutral reagent, between separate molecules with no explicit water at 25 °C, in kJ/mol", "methods_and_checks": ["Each cluster is a free molecule, whose name gives the bond that breaks after a dash, or as atoms 1 and 2 of its SMILES, and one step's rate isn't a film's etch rate. The functionals' values are def2-TZVPD single points by PySCF 2.15.1, in SMD water unless another continuum is named, on B3LYP-D4's structures, which a learned potential proposed, and with B3LYP-D4's vibrations. Any CCSD(T) is Psi4 1.11's DLPNO, with MP2's correction to the basis limit and ωB97M-V's solvation. The separate reactants are the cluster alone, and the etchant with its waters, each at 1 mol/L but for water, which is pure.", "Against eight measured equilibria, ωB97M-V's net reactions are 28 kJ/mol (109%) too favourable for the four in which HF replaces a borate's OH, and 6 (47%) off on average for the rest.", "Against the NBS tables (Wagman et al., J. Phys. Chem. Ref. Data 11, Suppl. 2, 1982), ωB97M-V in SMD hydrates a lone HF 14 kJ/mol (43%) too weakly, and a water 4 kJ/mol (16%) too strongly, which by itself makes the side with HF too high."], "members": [{"member": "Ga(OH)₂(H₂O)–AsH₂", "ωB97M-V": -44.9, "PBE0-D3(BJ)": -34.4, "r²SCAN-D4": -46.0, "LC-ωPBE-D3(BJ)": -45.8, "CCSD(T)": -40.4, "ωB97M-V in C-PCM": -43.2}, {"member": "In(OH)₂(H₂O)–AsH₂", "ωB97M-V": -2.2, "PBE0-D3(BJ)": 9.6, "r²SCAN-D4": -1.9, "LC-ωPBE-D3(BJ)": -8.7, "CCSD(T)": 0.4, "ωB97M-V in C-PCM": 1.5}], "agreement": {"margin": 4.0, "all methods": {"on_each_member's_sign": {"agree": 1, "disagree": 1}, "on_each_pair's_order": {"agree": 1, "disagree": 0}}, "PBE0-D3(BJ) against ωB97M-V": {"on_each_member's_sign": {"agree": 1, "disagree": 0, "too_close_to_tell": 1}, "on_each_pair's_order": {"agree": 1, "disagree": 0}, "mean_difference": 11.2, "mean_absolute_difference_as_percent_of_the_mean_size": 47.3, "mean_absolute_difference_in_changes_between_members_as_percent_of_their_mean_size": 3.0}, "r²SCAN-D4 against ωB97M-V": {"on_each_member's_sign": {"agree": 1, "disagree": 0, "too_close_to_tell": 1}, "on_each_pair's_order": {"agree": 1, "disagree": 0}, "mean_difference": -0.4, "mean_absolute_difference_as_percent_of_the_mean_size": 3.0, "mean_absolute_difference_in_changes_between_members_as_percent_of_their_mean_size": 3.3}, "LC-ωPBE-D3(BJ) against ωB97M-V": {"on_each_member's_sign": {"agree": 1, "disagree": 0, "too_close_to_tell": 1}, "on_each_pair's_order": {"agree": 1, "disagree": 0}, "mean_difference": -3.7, "mean_absolute_difference_as_percent_of_the_mean_size": 15.7, "mean_absolute_difference_in_changes_between_members_as_percent_of_their_mean_size": 13.1}, "CCSD(T) against ωB97M-V": {"on_each_member's_sign": {"agree": 1, "disagree": 0, "too_close_to_tell": 1}, "on_each_pair's_order": {"agree": 1, "disagree": 0}, "mean_difference": 3.55, "mean_absolute_difference_as_percent_of_the_mean_size": 15.1, "mean_absolute_difference_in_changes_between_members_as_percent_of_their_mean_size": 4.4}, "ωB97M-V in C-PCM against ωB97M-V": {"on_each_member's_sign": {"agree": 1, "disagree": 0, "too_close_to_tell": 1}, "on_each_pair's_order": {"agree": 1, "disagree": 0}, "mean_difference": 2.7, "mean_absolute_difference_as_percent_of_the_mean_size": 11.5, "mean_absolute_difference_in_changes_between_members_as_percent_of_their_mean_size": 4.7}}}]}